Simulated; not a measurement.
{"formula": "Si2CN4", "space_group": "Aea2", "property": "a dopant's or impurity's charge states, levels and formation energy", "of": {"defect": "interstitial As"}, "series": ["Guests between the atoms in Si2CN4 (Aea2)", "As between the atoms in different crystals"], "results": {"r²SCAN": {"method": {"name": "r²SCAN supercell at one k-point, searched from several starting structures in PBEsol, corrected for its size, and set against HSE06's band edges, with the energies of the states that are stable or nearly so from a larger supercell of 168 atoms", "program": "VASP 6.6.1 for the supercells and the alignment of the band edges, and our DFT code for the host's permittivities, gap in HSE06 and competing phases, with our own scripts for the search, the relaxations and the size correction", "known_error": "As it's run here, against 10 measured levels of interstitials (all in Si or Ge), this method was 0.08 eV off on average, or 7% of the gap (18% at worst), where guessing mid-gap is 27% off. Any that it didn't find in the gap (2) count as at its edge. That passed our mark. The tests of the method as it's run here weren't blind: the calculation, and our rules for which values count, were refined after results on those cases had been seen, though nothing was fitted to them. Formation energies were checked only for 8 interstitial 3d metals in Si, and were 0.43 eV (16%) from measured ones on average, and mostly too low.", "formation_energies": "They are VASP's, all raised by 0.04 eV, which is our DFT code's difference from it on single points at a charge of 0, each with its own elements. That is because VASP's PAW files here are lighter."}, "values": {"host_band_gap_in_HSE06_eV": 5.77, "stable_charges": [3, 2, 1, 0, -1, -2, -3], "further_charges_may_be_stable": true, "transition_levels": [{"charges": "+3/+2", "above_valence_band_eV": 0.68, "below_conduction_band_eV": 5.1}, {"charges": "+2/+1", "above_valence_band_eV": 1.29, "below_conduction_band_eV": 4.48}, {"charges": "+1/0", "above_valence_band_eV": 2.23, "below_conduction_band_eV": 3.54}, {"charges": "0/-1", "above_valence_band_eV": 2.95, "below_conduction_band_eV": 2.83}, {"charges": "-1/-2", "above_valence_band_eV": 4.36, "below_conduction_band_eV": 1.41}, {"charges": "-2/-3", "above_valence_band_eV": 5.04, "below_conduction_band_eV": 0.74}], "formation_energy_with_fermi_level_at_valence_band_top_eV": {"+3": -0.44, "+2": 0.24, "+1": 1.52, "0": 3.76, "-1": 6.71, "-2": 11.07, "-3": 16.1}, "formation_energy_with_fermi_level_in_mid_gap_eV": 3.76, "growth_for_these_energies": {"favours_the_defect": "most", "chemical_potentials_from_elements_at_0_K_eV": {"As": 0.0}, "in_equilibrium_with": ["elemental As"]}, "unpaired_electrons": {"+3": 0, "+2": 1, "+1": 0, "0": 1, "-1": 0, "-2": 1, "-3": 0}, "capture_of_a_carrier": {"charge_before": -1, "captures": "hole", "zero_phonon_line_eV": 2.95, "relaxation_energy_eV": 1.09, "mean_phonon_energy_meV": 85, "huang_rhys_factor": null, "classical_barrier_to_nonradiative_capture_eV": 0.79, "emission_peak_if_radiative_eV": 1.85, "emission_width_at_300_K_eV": 0.74}}, "bader_charges": {"method": "Bader's partition of r²SCAN's density in our DFT code, on VASP's structures and spins, in units of e. They are usually much smaller than formal charges.", "by_the_cell's_charge": {"+3": {"guest": 1.51, "nearest_neighbours": [{"element": "N", "count": 4, "mean_charge": -1.8, "in_the_perfect_crystal": -1.96}]}, "+2": {"guest": 1.06, "nearest_neighbours": [{"element": "N", "count": 3, "mean_charge": -1.69, "in_the_perfect_crystal": -1.81}]}, "+1": {"guest": 1.05, "nearest_neighbours": [{"element": "C", "count": 1, "mean_charge": 1.25, "in_the_perfect_crystal": 1.94}, {"element": "N", "count": 2, "mean_charge": -1.66, "in_the_perfect_crystal": -1.81}]}, "0": {"guest": 0.67, "nearest_neighbours": [{"element": "C", "count": 1, "mean_charge": 1.11, "in_the_perfect_crystal": 1.94}, {"element": "N", "count": 1, "mean_charge": -1.66, "in_the_perfect_crystal": -1.81}]}, "−1": {"guest": 0.79, "nearest_neighbours": [{"element": "C", "count": 2, "mean_charge": 1.14, "in_the_perfect_crystal": 1.94}, {"element": "N", "count": 1, "mean_charge": -1.7, "in_the_perfect_crystal": -1.81}]}, "−2": {"guest": 0.39, "nearest_neighbours": [{"element": "C", "count": 2, "mean_charge": 1.1, "in_the_perfect_crystal": 1.94}]}, "−3": {"guest": 0.45, "nearest_neighbours": [{"element": "C", "count": 3, "mean_charge": 1.16, "in_the_perfect_crystal": 1.94}]}}}, "second_code": {"method": "Our DFT code repeated the stable states in r²SCAN as single points on VASP's structures and spins, with its own PAW files and its own energies of the elements. It then searched each for a lower electronic state, with the spin free and the atoms held. The structures, the band edges, any change in a larger supercell and any hydrogen-like estimate are taken from the first calculation, so those aren't checked.", "levels_above_valence_band": {"(+3/+2)": {"VASP_eV": 0.68, "dft_eV": 0.72, "difference_as_percent_of_the_gap": 0.7}, "(+2/+1)": {"VASP_eV": 1.29, "dft_eV": 1.32, "difference_as_percent_of_the_gap": 0.6}, "(+1/0)": {"VASP_eV": 2.23, "dft_eV": 2.25, "difference_as_percent_of_the_gap": 0.3}, "(0/−1)": {"VASP_eV": 2.95, "dft_eV": 2.97, "difference_as_percent_of_the_gap": 0.4}, "(−1/−2)": {"VASP_eV": 4.36, "dft_eV": 4.34, "difference_as_percent_of_the_gap": -0.3}, "(−2/−3)": {"VASP_eV": 5.04, "dft_eV": 5.06, "difference_as_percent_of_the_gap": 0.3}}, "formation_energy_from_the_elements_in_mid_gap": {"VASP_eV": 3.72, "dft_eV": 3.76, "difference_as_percent": 1.0}, "search_by_charge": {"+3": "It found no state more than 0.05 eV lower.", "+2": "It found no state more than 0.05 eV lower.", "+1": "It found no state more than 0.05 eV lower.", "0": "It found no state more than 0.05 eV lower.", "−1": "It found no state more than 0.05 eV lower.", "−2": "It found no state more than 0.05 eV lower.", "−3": "It found no state more than 0.05 eV lower."}}, "g0w0": {"method": "Our DFT code ran G₀W₀ from r²SCAN, without spin–orbit coupling, on the host's own cell, with a k-mesh of 3×3×3, and on the defect's closed shells, with the supercell's 84 sites and one k-point. A closed shell's quasiparticle gives the level with the atoms held, and our own code corrects that for the cell's size, taking its charge as a point. VASP's energy of the relaxation that follows is added where an electron leaves, and subtracted where one arrives. A level that takes several electrons at once is the mean of its steps. These levels weren't converged in the cell's size or checked against measurements, and a d or f level can depend strongly on the functional from which G₀W₀ starts.", "host's_gap_eV": 7.07, "levels": {"(+3/+2)": {"r²SCAN's_level_as_percent_of_HSE06's_gap": 12, "G₀W₀'s_level_above_its_valence_band_eV": 1.25, "as_percent_of_its_gap": 18, "steps": [{"from_charge": 3, "to_charge": 2, "G₀W₀'s_level_with_the_atoms_held_eV": 2.76, "r²SCAN's_relaxation_energy_eV": 1.49, "change_in_a_larger_supercell_eV": -0.03}]}, "(+2/+1)": {"r²SCAN's_level_as_percent_of_HSE06's_gap": 22, "G₀W₀'s_level_above_its_valence_band_eV": 1.64, "as_percent_of_its_gap": 23, "steps": [{"from_charge": 1, "to_charge": 2, "G₀W₀'s_level_with_the_atoms_held_eV": 0.25, "r²SCAN's_relaxation_energy_eV": 1.41, "change_in_a_larger_supercell_eV": -0.01}]}, "(+1/0)": {"r²SCAN's_level_as_percent_of_HSE06's_gap": 39, "G₀W₀'s_level_above_its_valence_band_eV": 2.84, "as_percent_of_its_gap": 40, "steps": [{"from_charge": 1, "to_charge": 0, "G₀W₀'s_level_with_the_atoms_held_eV": 4.87, "r²SCAN's_relaxation_energy_eV": 2.01, "change_in_a_larger_supercell_eV": -0.02}]}, "(0/−1)": {"r²SCAN's_level_as_percent_of_HSE06's_gap": 51, "G₀W₀'s_level_above_its_valence_band_eV": 3.55, "as_percent_of_its_gap": 50, "steps": [{"from_charge": -1, "to_charge": 0, "G₀W₀'s_level_with_the_atoms_held_eV": 2.43, "r²SCAN's_relaxation_energy_eV": 1.09, "change_in_a_larger_supercell_eV": 0.03}]}, "(−1/−2)": {"r²SCAN's_level_as_percent_of_HSE06's_gap": 76, "G₀W₀'s_level_above_its_valence_band_eV": 5.17, "as_percent_of_its_gap": 73, "steps": [{"from_charge": -1, "to_charge": -2, "G₀W₀'s_level_with_the_atoms_held_eV": 7.16, "r²SCAN's_relaxation_energy_eV": 1.97, "change_in_a_larger_supercell_eV": -0.02}]}, "(−2/−3)": {"r²SCAN's_level_as_percent_of_HSE06's_gap": 87, "G₀W₀'s_level_above_its_valence_band_eV": 5.63, "as_percent_of_its_gap": 80, "steps": [{"from_charge": -3, "to_charge": -2, "G₀W₀'s_level_with_the_atoms_held_eV": 4.33, "r²SCAN's_relaxation_energy_eV": 1.31, "change_in_a_larger_supercell_eV": -0.01}]}}}}, "HSE06": {"method": {"name": "HSE06 supercell at one k-point, with the atoms relaxed from where r²SCAN left them after a search in PBEsol, and corrected for its size, with r²SCAN's changes of energy in a larger supercell of 168 atoms", "program": "Our DFT code, after the semilocal runs in VASP 6.6.1, with our own scripts for the search, the relaxations and the size correction", "known_error": "As it's run here, against 9 measured levels of interstitials (all in Si or Ge), this method was 0.13 eV off on average, or 12% of the gap (28% at worst), where guessing mid-gap is 26% off. Any that it didn't find in the gap (2) count as at its edge. That missed our pass mark, since it lacked over a fifth of the levels. It gave no value for 1 more. The tests of the method as it's run here weren't blind: the calculation, and our rules for which values count, were refined after results on those cases had been seen, though nothing was fitted to them."}, "values": {"host_band_gap_eV": 5.78, "stable_charges": [3, 2, 1, 0, -1, -2, -3], "further_charges_may_be_stable": true, "transition_levels": [{"charges": "+3/+2", "above_valence_band_eV": 0.73, "below_conduction_band_eV": 5.05}, {"charges": "+2/+1", "above_valence_band_eV": 1.3, "below_conduction_band_eV": 4.49}, {"charges": "+1/0", "above_valence_band_eV": 2.34, "below_conduction_band_eV": 3.44}, {"charges": "0/-1", "above_valence_band_eV": 2.93, "below_conduction_band_eV": 2.85}, {"charges": "-1/-2", "above_valence_band_eV": 4.4, "below_conduction_band_eV": 1.38}, {"charges": "-2/-3", "above_valence_band_eV": 5.01, "below_conduction_band_eV": 0.77}], "capture_of_a_carrier": {"charge_before": -1, "captures": "hole", "zero_phonon_line_eV": 2.93, "relaxation_energy_eV": 1.28, "mean_phonon_energy_meV": 86, "huang_rhys_factor": null, "classical_barrier_to_nonradiative_capture_eV": 0.53, "emission_peak_if_radiative_eV": 1.65, "emission_width_at_300_K_eV": 0.81}}}, "DD-RSH-CAM": {"method": {"name": "DD-RSH-CAM supercell at one k-point, with the atoms relaxed from where r²SCAN left them after a search in PBEsol, and corrected for its size, with r²SCAN's changes of energy in a larger supercell of 168 atoms", "program": "Our DFT code, after the semilocal runs in VASP 6.6.1, with our own scripts for the search, the relaxations and the size correction", "known_error": "As it's run here, against 9 measured levels of interstitials (all in Si or Ge), this method was 0.23 eV off on average, or 20% of the gap (54% at worst), and mostly too high, where guessing mid-gap is 26% off. Any that it didn't find in the gap (2) count as at its edge. That missed our pass mark, since it lacked over a fifth of the levels. It gave no value for 1 more. The tests of the method as it's run here weren't blind: the calculation, and our rules for which values count, were refined after results on those cases had been seen, though nothing was fitted to them."}, "values": {"host_band_gap_eV": 7.46, "stable_charges": [3, 2, 1, 0, -1, -2, -3], "further_charges_may_be_stable": true, "transition_levels": [{"charges": "+3/+2", "above_valence_band_eV": 1.61, "below_conduction_band_eV": 5.85}, {"charges": "+2/+1", "above_valence_band_eV": 2.3, "below_conduction_band_eV": 5.16}, {"charges": "+1/0", "above_valence_band_eV": 3.26, "below_conduction_band_eV": 4.2}, {"charges": "0/-1", "above_valence_band_eV": 3.99, "below_conduction_band_eV": 3.47}, {"charges": "-1/-2", "above_valence_band_eV": 5.33, "below_conduction_band_eV": 2.13}, {"charges": "-2/-3", "above_valence_band_eV": 6.17, "below_conduction_band_eV": 1.29}], "capture_of_a_carrier": {"charge_before": -1, "captures": "hole", "zero_phonon_line_eV": 3.99, "relaxation_energy_eV": 1.46, "mean_phonon_energy_meV": 87, "huang_rhys_factor": null, "classical_barrier_to_nonradiative_capture_eV": 1.09, "emission_peak_if_radiative_eV": 2.52, "emission_width_at_300_K_eV": 0.87}}}}, "agreement": "The functionals r²SCAN, HSE06 and DD-RSH-CAM agree that this defect can turn positive (a donor level) or negative (an acceptor level), and that it is stable at a charge of +3, +2, +1, 0, −1, −2 and −3. A level counts here however deep it is, and needn't dope the crystal. Further charges may be stable in each. Of the levels that can be compared, (+3/+2) differs most: r²SCAN, HSE06 and DD-RSH-CAM put it 12%, 13% and 22% of the way up their gaps, and differ by 10% of the gap. These results aren't independent: the hybrids start from r²SCAN's structures and spins, or from each other's, and try no other charge, and r²SCAN takes HSE06's band edges.", "formation_energy_from_the_elements_in_mid_gap": {"about": "The guest comes from its element at 0 K, and any atom that it replaces returns to its own, so no compound limits their chemical potentials. The Fermi level is in the middle of HSE06's gap, and each method has its own lowest charge there. The elements have r²SCAN's structures and magnetic orders in each method, but for weak moments and moves worth under 0.05 eV, and any change that r²SCAN found in a larger supercell is added in each. Unless it's noted otherwise, the r²SCAN and rev-vdW-DF2 values are VASP's, shifted by our DFT code's difference from it on single points in r²SCAN. The HSE06 value comes from the same code and supercells as its levels, with no dispersion forces. The rev-vdW-DF2 value comes from single points in VASP on r²SCAN's structures and spins, at each charge within 0.5 eV of the lowest in r²SCAN. HSE06's and rev-vdW-DF2's formation energies haven't been checked against measurements. The charge in mid-gap is 0 in r²SCAN, 0 in HSE06, −1 in rev-vdW-DF2.", "r²SCAN": {"program": "VASP, shifted towards our DFT code", "charge": 0, "energy_eV": 3.76}, "HSE06": {"program": "our DFT code", "charge": 0, "energy_eV": 3.91, "by_charge_with_fermi_level_at_valence_band_top_eV": {"+3": -0.46, "+2": 0.28, "+1": 1.57, "0": 3.91, "−1": 6.84, "−2": 11.24, "−3": 16.25}}, "rev-vdW-DF2": {"program": "VASP, shifted towards our DFT code", "charge": -1, "energy_eV": 3.3}, "agreement": {"on_the_sign": "they agree", "spread_eV": 0.61, "spread_as_percent_of_the_mean_size": 17}}, "explaining_quantities": {"about": "These are for the first supercell, and the charges that came out stable, except those whose energy is only an estimate. Each functional relaxes from the last one's structure, and stops once it's predicted to gain under 8 meV more (16 in r²SCAN, after its first step), so distances may be a few hundredths of an Å off its own minimum, or still the last one's. One k-point can split bonds that should be equal, by as much as 6% for a soft centre in a narrow gap, and so a splitting of that size doesn't show a real distortion. A guest's move off its site may be false too. Orbitals are Kohn–Sham ones at the supercell's one k-point, which misses the band edges, and count from that functional's own valence-band top with no correction for the cell's charge, so they aren't transition levels. The nearest atoms needn't all be bonded.", "host_band_edges_on_r²SCAN's_structure_with_the_mean_potentials_aligned": {"r²SCAN": {"valence_band_top_eV": 0.0, "conduction_band_bottom_eV": 4.94}, "HSE06": {"valence_band_top_eV": -0.61, "conduction_band_bottom_eV": 5.17}}, "host_static_permittivity_in_r²SCAN_principal_values": [5.0, 5.1, 8.9], "r²SCAN": {"moments_and_shares": "within VASP's atomic spheres", "by_charge": {"+3": {"nearest_atoms_Å": {"N": [2.01, 2.05, 2.17, 2.21]}, "largest_move_of_a_host_atom_Å": 0.51, "the_cell's_moment_μB": 0, "highest_filled_orbital": {"eV": -0.15, "percent_on_the_guest": 0}, "lowest_empty_orbital": {"eV": 2.38, "percent_on_the_guest": 50}}, "+2": {"nearest_atoms_Å": {"N": [2.05, 2.17, 2.27], "C": [2.64]}, "largest_move_of_a_host_atom_Å": 0.59, "the_cell's_moment_μB": 1, "moment_on_the_guest_μB": 0.39, "highest_filled_orbital": {"eV": 0.63, "percent_on_the_guest": 50}, "lowest_empty_orbital": {"eV": 1.94, "percent_on_the_guest": 57}}, "+1": {"nearest_atoms_Å": {"N": [1.9, 2.19, 2.64], "C": [2.0]}, "largest_move_of_a_host_atom_Å": 0.59, "the_cell's_moment_μB": 0, "highest_filled_orbital": {"eV": 0.57, "percent_on_the_guest": 30}, "lowest_empty_orbital": {"eV": 3.32, "percent_on_the_guest": 53}}, "0": {"nearest_atoms_Å": {"C": [1.91, 2.86, 2.98], "N": [1.96]}, "largest_move_of_a_host_atom_Å": 0.66, "the_cell's_moment_μB": 1, "moment_on_the_guest_μB": 0.41, "highest_filled_orbital": {"eV": 1.36, "percent_on_the_guest": 66}, "lowest_empty_orbital": {"eV": 3.07, "percent_on_the_guest": 67}}, "-1": {"nearest_atoms_Å": {"C": [1.94, 1.99], "N": [2.0, 2.8]}, "largest_move_of_a_host_atom_Å": 0.52, "the_cell's_moment_μB": 0, "highest_filled_orbital": {"eV": 1.64, "percent_on_the_guest": 28}, "lowest_empty_orbital": {"eV": 4.58, "percent_on_the_guest": 49}}, "-2": {"nearest_atoms_Å": {"C": [1.98, 1.99], "N": [2.77, 2.81]}, "largest_move_of_a_host_atom_Å": 0.4, "the_cell's_moment_μB": 1, "moment_on_the_guest_μB": 0.41, "highest_filled_orbital": {"eV": 2.4, "percent_on_the_guest": 58}, "lowest_empty_orbital": {"eV": 4.0, "percent_on_the_guest": 68}}, "-3": {"nearest_atoms_Å": {"C": [1.99, 2.05, 2.12], "N": [2.78]}, "largest_move_of_a_host_atom_Å": 0.55, "the_cell's_moment_μB": 0, "highest_filled_orbital": {"eV": 2.4, "percent_on_the_guest": 42}, "lowest_empty_orbital": {"eV": 5.02, "percent_on_the_guest": 6}}}}, "HSE06": {"moments_and_shares": "Hirshfeld's and Voronoi's, in our DFT code", "by_charge": {"+3": {"nearest_atoms_Å": {"N": [2.0, 2.0, 2.17, 2.2]}, "largest_move_of_a_host_atom_Å": 0.52, "the_cell's_moment_μB": 0, "highest_filled_orbital": {"eV": -0.14, "percent_on_the_guest": 0}, "lowest_empty_orbital": {"eV": 3.38, "percent_on_the_guest": 44}}, "+2": {"nearest_atoms_Å": {"N": [2.0, 2.15, 2.28], "C": [2.62]}, "largest_move_of_a_host_atom_Å": 0.58, "the_cell's_moment_μB": 1, "moment_on_the_guest_μB": 0.61, "highest_filled_orbital": {"eV": 0.78, "percent_on_the_guest": 48}, "lowest_empty_orbital": {"eV": 2.83, "percent_on_the_guest": 51}}, "+1": {"nearest_atoms_Å": {"N": [1.89, 2.05], "C": [1.99, 2.72]}, "largest_move_of_a_host_atom_Å": 0.59, "the_cell's_moment_μB": 0, "highest_filled_orbital": {"eV": 0.73, "percent_on_the_guest": 27}, "lowest_empty_orbital": {"eV": 4.46, "percent_on_the_guest": 36}}, "0": {"nearest_atoms_Å": {"C": [1.9, 2.85, 2.98], "N": [1.93]}, "largest_move_of_a_host_atom_Å": 0.62, "the_cell's_moment_μB": 1, "moment_on_the_guest_μB": 0.68, "highest_filled_orbital": {"eV": 1.56, "percent_on_the_guest": 59}, "lowest_empty_orbital": {"eV": 4.0, "percent_on_the_guest": 56}}, "-1": {"nearest_atoms_Å": {"C": [1.93, 1.98], "N": [1.99, 2.79]}, "largest_move_of_a_host_atom_Å": 0.52, "the_cell's_moment_μB": 0, "highest_filled_orbital": {"eV": 1.68, "percent_on_the_guest": 23}, "lowest_empty_orbital": {"eV": 5.54, "percent_on_the_guest": 39}}, "-2": {"nearest_atoms_Å": {"C": [1.97, 1.98], "N": [2.75, 2.8]}, "largest_move_of_a_host_atom_Å": 0.38, "the_cell's_moment_μB": 1, "moment_on_the_guest_μB": 0.69, "highest_filled_orbital": {"eV": 2.46, "percent_on_the_guest": 57}, "lowest_empty_orbital": {"eV": 4.8, "percent_on_the_guest": 60}}, "-3": {"nearest_atoms_Å": {"C": [1.99, 2.05, 2.09], "N": [2.72]}, "largest_move_of_a_host_atom_Å": 0.58, "the_cell's_moment_μB": 0, "highest_filled_orbital": {"eV": 2.33, "percent_on_the_guest": 37}, "lowest_empty_orbital": {"eV": 5.9, "percent_on_the_guest": 4}}}}, "DD-RSH-CAM": {"moments_and_shares": "Hirshfeld's and Voronoi's, in our DFT code", "by_charge": {"+3": {"nearest_atoms_Å": {"N": [1.94, 1.97, 2.13, 2.21]}, "largest_move_of_a_host_atom_Å": 0.48, "the_cell's_moment_μB": 0, "highest_filled_orbital": {"eV": -0.15, "percent_on_the_guest": 0}, "lowest_empty_orbital": {"eV": 5.0, "percent_on_the_guest": 45}}, "+2": {"nearest_atoms_Å": {"N": [1.96, 2.16, 2.28], "C": [2.61]}, "largest_move_of_a_host_atom_Å": 0.52, "the_cell's_moment_μB": 1, "moment_on_the_guest_μB": 0.63, "highest_filled_orbital": {"eV": 0.86, "percent_on_the_guest": 50}, "lowest_empty_orbital": {"eV": 4.43, "percent_on_the_guest": 52}}, "+1": {"nearest_atoms_Å": {"N": [1.87, 2.04], "C": [1.96, 2.67]}, "largest_move_of_a_host_atom_Å": 0.53, "the_cell's_moment_μB": 0, "highest_filled_orbital": {"eV": 0.89, "percent_on_the_guest": 28}, "lowest_empty_orbital": {"eV": 6.07, "percent_on_the_guest": 38}}, "0": {"nearest_atoms_Å": {"C": [1.88, 2.84, 2.99], "N": [1.93]}, "largest_move_of_a_host_atom_Å": 0.56, "the_cell's_moment_μB": 1, "moment_on_the_guest_μB": 0.69, "highest_filled_orbital": {"eV": 1.69, "percent_on_the_guest": 60}, "lowest_empty_orbital": {"eV": 5.61, "percent_on_the_guest": 55}}, "-1": {"nearest_atoms_Å": {"C": [1.92, 1.97], "N": [1.96, 2.76]}, "largest_move_of_a_host_atom_Å": 0.47, "the_cell's_moment_μB": 0, "highest_filled_orbital": {"eV": 1.86, "percent_on_the_guest": 24}, "lowest_empty_orbital": {"eV": 7.18, "percent_on_the_guest": 37}}, "-2": {"nearest_atoms_Å": {"C": [1.95, 1.97], "N": [2.73, 2.76]}, "largest_move_of_a_host_atom_Å": 0.33, "the_cell's_moment_μB": 1, "moment_on_the_guest_μB": 0.7, "highest_filled_orbital": {"eV": 2.64, "percent_on_the_guest": 58}, "lowest_empty_orbital": {"eV": 6.45, "percent_on_the_guest": 60}}, "-3": {"nearest_atoms_Å": {"C": [1.97, 2.04, 2.09], "N": [2.72]}, "largest_move_of_a_host_atom_Å": 0.56, "the_cell's_moment_μB": 0, "highest_filled_orbital": {"eV": 2.66, "percent_on_the_guest": 41}, "lowest_empty_orbital": {"eV": 7.55, "percent_on_the_guest": 5}}}}}, "structure": {"host": {"relaxed_in": "r²SCAN", "relaxed_by": "our DFT code", "cell": {"a": 5.467, "b": 13.926, "c": 4.85}, "sites": [["Si", "8b", 0.097, 0.2023, 0], ["C", "4a", 0, 0, 0.0491], ["N", "8b", 0.0282, 0.0856, 0.0553], ["N", "8b", 0.1257, 0.228, 0.6543]], "starting_structure": "a calculated one from the Materials Project"}, "defect_in_r²SCAN": {"supercell_vectors_Å": [[10.935, 0.0, 0.0], [5.467, -6.963, -7.274], [5.467, 6.963, -7.274]], "the_16_nearest_atoms_from_the_guest_by_charge_Å": {"+3": [["N", -0.52, 1.9, 0.4], ["N", -2.05, -0.02, -0.05], ["N", -0.05, 0.18, -2.17], ["N", -0.06, 0.08, 2.21], ["N", 2.62, 0.21, -0.02], ["C", 0.07, -1.02, -2.52], ["C", 0.05, -1.12, 2.5], ["Si", -2.2, 1.72, -0.33], ["C", -2.6, -1.16, -0.07], ["Si", -0.47, 1.76, 2.24], ["C", 2.73, -1.02, -0.04], ["Si", 0.63, 3.19, -0.31], ["Si", -0.48, 1.81, -2.71], ["N", 2.63, -2.21, 0.01], ["N", 0.17, -2.3, 2.56], ["N", 0.2, -2.19, -2.66]], "+2": [["N", -2.04, 0.24, 0.07], ["N", -0.13, 0.35, -2.14], ["N", -0.12, 0.35, 2.24], ["C", 0.0, -0.84, -2.5], ["N", -0.73, 2.48, 0.64], ["N", 2.66, 0.36, 0.11], ["C", -0.01, -0.83, 2.59], ["C", -2.62, -0.88, 0.08], ["C", 2.79, -0.86, 0.09], ["Si", -2.2, 2.02, -0.14], ["Si", -0.56, 2.05, 2.32], ["Si", -0.56, 2.01, -2.55], ["N", 0.15, -2.0, -2.66], ["N", 0.12, -2.01, 2.78], ["N", 2.79, -2.06, 0.13], ["Si", 0.52, 3.43, -0.13]], "+1": [["N", 0.13, 0.53, 1.82], ["C", 0.07, -0.8, 1.83], ["N", 2.15, 0.35, -0.19], ["N", -2.61, 0.43, -0.07], ["C", -2.72, -0.79, -0.2], ["C", 2.74, -0.75, -0.22], ["N", 0.89, 2.69, 0.34], ["N", 0.34, 0.45, -2.89], ["C", 0.12, -0.73, -2.86], ["Si", 0.67, 2.21, 1.98], ["N", 0.04, -1.84, 2.52], ["Si", 2.31, 2.12, -0.45], ["N", -0.12, -1.9, -2.69], ["N", -2.73, -1.98, -0.27], ["Si", -0.4, 3.53, -0.47], ["N", -1.87, 3.06, 0.32]], "0": [["C", 0.16, -0.6, -1.81], ["N", 0.4, 0.72, -1.78], ["C", -2.79, -0.45, 0.42], ["C", 0.16, -0.37, 2.96], ["N", 0.12, -1.55, -2.63], ["N", 0.87, 2.78, 0.95], ["N", 2.91, 0.85, 0.47], ["C", 3.03, -0.35, 0.44], ["N", -2.57, -1.63, 0.55], ["N", -3.01, 0.73, 0.36], ["N", 0.36, 0.82, 3.03], ["N", -0.05, -1.55, 2.9], ["Si", 0.71, 2.36, -2.23], ["Si", 2.4, 2.44, 0.18], ["N", 3.14, -1.55, 0.48], ["Si", 0.7, 2.44, 2.64]], "-1": [["C", -1.92, 0.17, -0.15], ["C", 0.32, -0.09, 1.97], ["N", -1.65, -1.13, -0.12], ["N", 0.23, -1.27, 2.49], ["N", 0.68, 1.04, 2.52], ["C", 0.53, -0.13, -2.89], ["N", -2.91, 0.96, -0.27], ["N", 0.45, -1.33, -2.79], ["N", 0.62, 1.07, -2.93], ["N", 1.13, 2.97, 0.31], ["C", 3.24, -0.1, -0.22], ["Si", -1.69, -2.82, -0.44], ["N", 3.15, 1.1, -0.21], ["N", -0.23, -3.33, 0.33], ["Si", 0.96, 2.61, 2.04], ["Si", -0.07, -2.85, 2.01]], "-2": [["C", 0.37, -0.22, 1.93], ["C", -1.96, -0.27, -0.12], ["N", 0.75, 0.89, 2.51], ["N", -2.36, -1.51, -0.17], ["N", -2.74, 0.78, -0.22], ["N", 0.29, -1.41, 2.48], ["C", 0.56, -0.3, -2.88], ["N", 0.65, 0.9, -2.96], ["N", 0.48, -1.5, -2.77], ["N", 1.24, 2.92, 0.36], ["C", 3.3, -0.27, -0.2], ["N", 3.2, 0.94, -0.15], ["Si", 1.05, 2.46, 2.05], ["N", -0.17, -3.41, 0.32], ["Si", -1.72, -3.02, -0.41], ["Si", -0.01, -2.97, 2.02]], "-3": [["C", -1.88, 0.64, 0.02], ["C", 0.6, 0.67, -1.85], ["C", 0.56, 0.59, 1.96], ["N", -2.76, -0.35, 0.05], ["N", 0.88, -0.52, 2.58], ["N", 0.97, -0.35, -2.58], ["N", -2.18, 1.91, 0.02], ["N", 0.52, 1.9, -2.19], ["N", 0.46, 1.77, 2.49], ["N", 1.41, -2.71, 0.63], ["N", 3.24, -0.61, 0.14], ["Si", 1.18, -2.12, 2.25], ["Si", -2.67, -1.99, -0.16], ["N", -1.42, -3.03, 0.57], ["Si", 0.08, -3.44, -0.18], ["C", 3.41, 0.58, 0.09]]}}}, "notes": {"on all the methods": ["Charges from +3 to −3 were calculated, in a supercell of 84 atoms whose images lie 10.9 Å apart. There, at one mean-value k-point, away from Γ, VASP relaxed 161 defect structures with PBEsol, and then, with r²SCAN, the best at each charge that the defect held. A relaxation stops, often at its first step in the second functional, once it is predicted to gain under 4 meV more in the first or 8 meV in the second (16 after its first step), and that gain is counted. One that runs out of steps may have up to 50 meV left. The size correction (after Kumagai and Oba) uses a static permittivity of 5.0 to 8.9 by axis. Of the structures in PBEsol, 84 began from random places, at charges of +3, +2, +1, 0, −1, −2 and −3, and two of these came to no usable end. Where PBEsol left other forms near the best there, the lowest few were relaxed in r²SCAN too. Last, 15 in PBEsol began from the best structure of a nearby charge. That stage, with its finds carried to nearby charges, lowered the first supercell's own state by 0.06 eV at 0. Since the first supercell's size can decide between close structures, one more of them, at a charge of +3, was relaxed in r²SCAN in a larger one too. No clearly lower state came of that.", "Only its likeliest places and some random ones were calculated, so a lower one may have been missed.", "A guest that takes a host atom's site, and leaves that atom between the others, can count as this defect too, but the search often misses such forms. The values aren't compared with those of the two as separate defects, which may cost less.", "Only the nearest neighbours are listed, so longer bonds may be left out.", "Every value leaves out spin–orbit coupling, which in r²SCAN hardly changes the host's gap.", "The host was relaxed with its symmetry kept. On a coarser k-mesh that both codes took, VASP's gap with the supercell's PAW files differs from our DFT code's in HSE06 by +0.001 eV (+0.0%), and in DD-RSH-CAM by +0.026 eV (+0.4%).", "DD-RSH-CAM's share of exact exchange comes from the electronic permittivity in r²SCAN, and wasn't made self-consistent. Fitted to the screening in the random-phase approximation on r²SCAN's bands, its inverse range is 1.31 Å⁻¹.", "The search can still miss a lower structure. In 91 settled defects of a random sample, twelve further random starting structures at each charge that they held lowered the least energy at some Fermi level by over 0.1 eV in 11, in r²SCAN's first supercell. The median of those falls was 0.4 eV (17% of the gap), and the largest 1.9 eV. Counting unstable charges too, 27 of 424 states fell by over 0.1 eV. This record's values include no such further random structures.", "At a charge of 0, the stage with random starts replaced the search's earlier state, for a gain of under 0.5 eV. That earlier state didn't go on to any larger supercell or hybrid, where it could be the lower. ", "To scale any error here, 0.1 eV is 1.7% of this crystal's gap in HSE06. The tests and other runs of ours that the methods' notes cite mostly used earlier builds of the programs."], "on r²SCAN": ["Aligned by the mean electrostatic potential, HSE06's valence-band top lies 0.61 eV below r²SCAN's, and its conduction-band bottom 0.23 eV above r²SCAN's, whose gap is 4.94 eV with the supercell's settings. Unless it is said below, a deep level stays put while those edges move, so its depth changes by that edge's shift.", "With r²SCAN, VASP also relaxed the states that are stable or nearly so in a larger supercell, of 168 atoms whose images lie 13.9 Å apart, and corrected them likewise. That changed their energies by +0.02 eV at +3, −0.01 eV at +2, −0.02 eV at +1, −0.04 eV at 0, −0.01 eV at −1, −0.03 eV at −2 and −0.04 eV at −3. The results include those changes, while the structures and the relaxation that follows a capture are the first cell's. Any other charge takes the change of the nearest one that was repeated. Counting from the valence-band top, the first cell alone gave (+3/+2) at 0.71 eV; (+2/+1) at 1.30 eV; (+1/0) at 2.25 eV; (0/−1) at 2.92 eV; (−1/−2) at 4.38 eV; (−2/−3) at 5.04 eV.", "At a charge of −3, it has 3 C at 1.99 to 2.12 Å. At a charge of −2, with one unpaired electron and 68% of the atoms' spin on one As, it has 2 C at 1.98 Å. At a charge of −1, it has 2 C at 1.94 to 1.99 Å and 1 N at 2.00 Å. At a charge of 0, with one unpaired electron and 67% of the atoms' spin on one As, it has 1 C at 1.91 Å and 1 N at 1.96 Å. At a charge of +1, it has 2 N at 1.90 to 2.19 Å and 1 C at 2.00 Å.", "At a charge of −1 the defect can capture a hole from the valence-band top, which frees 2.95 eV. The atoms then move, by 8.8 amu^½ Å in mass-weighted distance, and give 1.09 eV to phonons, so the emission peaks at 1.85 eV. Of that relaxation, 0.26 eV is the correction for the cell's size, mostly for the ions' polarisation beyond it. The motion and its forces are only those within the cell. By the forces that set off that motion, the phonons' mean energy is 85 meV. That makes the band 0.72 eV wide at half its height in the cold, and 0.74 eV at 300 K. The two states' parabolas cross 0.79 eV up, which is the classical barrier to capture without light. Any error in HSE06's gap passes into these energies. Stiff modes rule the phonons' mean energy, and far softer ones the atoms' motion, so that Huang–Rhys factor can't be trusted. The hole is taken from its band's edge, though by this method it first traps itself in this crystal, by 0.30 eV, which would lower the zero-phonon line by as much. In our tests of an earlier version of this method in GaN, emission peaks were 0.15 to 0.9 eV too low, or 4 to 26% of its gap.", "The search stops at a charge of +3, though the defect may have more electrons to lose. So a level may be missing, and the formation energy too high where the Fermi level is low.", "With the Fermi level less than 0.15 eV above the valence-band top, or less than 0.40 eV below the conduction-band bottom, its energy is below zero, so it would form until it had pushed the Fermi level back.", "The size correction reaches 3.3 eV in the first supercell, so the energy at a charge of +3, +2 and −3 is less sure. By this method, the last electron at a charge of −2 and −3 is bound hardly more deeply, if at all, than one that traps itself in the perfect crystal, which gains 1.38 eV with its self-interaction avoided. So it may belong or pass to the host, and those charges may not be stable. Its structure at a charge of +3 and +2 isn't described here, and may differ by bonds that are broken or made. HSE06 often makes so wide a gap too narrow, by a few tenths of an eV or, in the widest, by over 2 eV, so levels may lie further from one edge or both than is given, and one just inside the true gap may be missed. The edges' error also passes into the formation energies of charged states, and of those with a shallow or localised carrier.", "The chemical potentials rest on energies at 0 K in r²SCAN, by our DFT code, of the elements, the host and any competing phases, each relaxed within its symmetry and searched for lower magnetic states in small cells. Those phases were picked from lists of known and predicted crystals by earlier calculations and learned potentials' estimates, so one may have been missed. Unmeasured cells that seem to be only the host with a little of the guest weren't counted."], "on HSE06": ["Our DFT code then relaxed the perfect cell and seven of the defect's structures in HSE06, on the same lattice. The perfect cell's atoms moved by up to 0.01 Å, which gained 0.07 eV, and the defect's structures were given the same moves beforehand. The valence-band top and the gap of 5.78 eV are HSE06's by our DFT code for the crystal's own cell, whose atoms were relaxed likewise, but on a k-mesh and with its symmetry kept. That widened the gap by 0.01 eV.", "At each structure's end our DFT code searched for a lower electronic state, with the net spin free. The atoms were held in that search, so it can miss a state that is lower only once they have moved. For the states that count it found none more than 0.03 eV lower.", "With r²SCAN, VASP also relaxed the states that are stable or nearly so in a larger supercell, of 168 atoms whose images lie 13.9 Å apart, and corrected them likewise. That changed their energies by +0.02 eV at +3, −0.01 eV at +2, −0.02 eV at +1, −0.04 eV at 0, −0.01 eV at −1, −0.03 eV at −2 and −0.04 eV at −3. HSE06 wasn't run in that cell, and its energies at those charges are given the same changes. Any other charge takes the change of the nearest one that was repeated.", "As the Fermi level rises through the gap, the defect's charge goes from +3 to +2, then +1, then 0, then −1, then −2, then −3. (+3/+2) lies 0.73 eV above the valence-band top and 5.05 eV below the conduction-band bottom. (+2/+1) lies 1.30 eV above the valence-band top and 4.49 eV below the conduction-band bottom. (+1/0) lies 2.34 eV above the valence-band top and 3.44 eV below the conduction-band bottom. (0/−1) lies 2.93 eV above the valence-band top and 2.85 eV below the conduction-band bottom. (−1/−2) lies 4.40 eV above the valence-band top and 1.38 eV below the conduction-band bottom. (−2/−3) lies 5.01 eV above the valence-band top and 0.77 eV below the conduction-band bottom.", "Counting from the valence-band top, the study from r²SCAN's energies, in HSE06's gap of 5.77 eV on r²SCAN's structure, has (+3/+2) at 0.68 eV; (+2/+1) at 1.29 eV; (+1/0) at 2.23 eV; (0/−1) at 2.95 eV; (−1/−2) at 4.36 eV; (−2/−3) at 5.04 eV.", "At a charge of −3, it has 3 C at 1.99 to 2.09 Å. At a charge of −2, with one unpaired electron and 69% of the atoms' spin on one As, it has 2 C at 1.97 Å. At a charge of −1, it has 2 C at 1.93 to 1.98 Å and 1 N at 1.99 Å. At a charge of 0, with one unpaired electron and 66% of the atoms' spin on one As, it has 1 C at 1.90 Å and 1 N at 1.93 Å. At a charge of +1, it has 2 N at 1.89 to 2.05 Å and 1 C at 1.99 Å.", "The defect's own relaxation in HSE06 gained 0.04 eV at +3, 0.05 eV at +2, 0.07 eV at +1, 0.02 eV at 0, 0.03 eV at −1, 0.03 eV at −2 and 0.03 eV at −3.", "At a charge of −1 the defect can capture a hole from the valence-band top, which frees 2.93 eV. The atoms then move, by 8.8 amu^½ Å in mass-weighted distance, and give 1.28 eV to phonons, so the emission peaks at 1.65 eV. Of that relaxation, 0.26 eV is the correction for the cell's size, mostly for the ions' polarisation beyond it. The motion and its forces are only those within the cell. By the forces that set off that motion, the phonons' mean energy is 86 meV. That makes the band 0.78 eV wide at half its height in the cold, and 0.81 eV at 300 K. The two states' parabolas cross 0.53 eV up, which is the classical barrier to capture without light. Any error in HSE06's gap passes into these energies. Stiff modes rule the phonons' mean energy, and far softer ones the atoms' motion, so that Huang–Rhys factor can't be trusted. This hybrid's light, as it's calculated here, wasn't checked against measurement.", "The search stops at a charge of +3, though the defect may have more electrons to lose. So a level may be missing where the Fermi level is low.", "In the study in r²SCAN, the last electron at a charge of −2 and −3 is bound hardly more deeply, if at all, than one that traps itself in the perfect crystal, which gains 1.38 eV with its self-interaction avoided. So it may belong or pass to the host, and those charges may not be stable. HSE06 often makes so wide a gap too narrow, by a few tenths of an eV or, in the widest, by over 2 eV, so levels may lie further from one edge or both than is given, and one just inside the true gap may be missed."], "on DD-RSH-CAM": ["Our DFT code then relaxed the perfect cell and seven of the defect's structures in DD-RSH-CAM, on the same lattice. The perfect cell's atoms moved by up to 0.05 Å, which gained 0.36 eV, and the defect's structures were given the same moves beforehand. The valence-band top and the gap of 7.46 eV are DD-RSH-CAM's by our DFT code for the crystal's own cell, whose atoms were relaxed likewise, but on a k-mesh and with its symmetry kept. That widened the gap by 0.04 eV. DD-RSH-CAM's share of exact exchange falls from 100% at short range to 30% at long range, which is the inverse of the crystal's electronic permittivity, and is half way between at 0.4 Å.", "At each structure's end our DFT code searched for a lower electronic state, with the net spin free. The atoms were held in that search, so it can miss a state that is lower only once they have moved. For the states that count it found none more than 0.03 eV lower.", "With r²SCAN, VASP also relaxed the states that are stable or nearly so in a larger supercell, of 168 atoms whose images lie 13.9 Å apart, and corrected them likewise. That changed their energies by +0.02 eV at +3, −0.01 eV at +2, −0.02 eV at +1, −0.04 eV at 0, −0.01 eV at −1, −0.03 eV at −2 and −0.04 eV at −3. DD-RSH-CAM wasn't run in that cell, and its energies at those charges are given the same changes. Any other charge takes the change of the nearest one that was repeated.", "As the Fermi level rises through the gap, the defect's charge goes from +3 to +2, then +1, then 0, then −1, then −2, then −3. (+3/+2) lies 1.61 eV above the valence-band top and 5.85 eV below the conduction-band bottom. (+2/+1) lies 2.30 eV above the valence-band top and 5.16 eV below the conduction-band bottom. (+1/0) lies 3.26 eV above the valence-band top and 4.20 eV below the conduction-band bottom. (0/−1) lies 3.99 eV above the valence-band top and 3.47 eV below the conduction-band bottom. (−1/−2) lies 5.33 eV above the valence-band top and 2.13 eV below the conduction-band bottom. (−2/−3) lies 6.17 eV above the valence-band top and 1.29 eV below the conduction-band bottom.", "Counting from the valence-band top, the study from r²SCAN's energies, in HSE06's gap of 5.8 eV, has (+3/+2) at 0.68 eV; (+2/+1) at 1.29 eV; (+1/0) at 2.23 eV; (0/−1) at 2.95 eV; (−1/−2) at 4.36 eV; (−2/−3) at 5.04 eV. That puts (+3/+2) 5.10 eV, (+2/+1) 4.48 eV, (+1/0) 3.54 eV, (0/−1) 2.82 eV, (−1/−2) 1.41 eV and (−2/−3) 0.73 eV below HSE06's conduction-band bottom.", "At a charge of −3, it has 3 C at 1.97 to 2.09 Å. At a charge of −2, with one unpaired electron and 70% of the atoms' spin on one As, it has 2 C at 1.96 Å. At a charge of −1, it has 2 C at 1.92 to 1.97 Å and 1 N at 1.96 Å. At a charge of 0, with one unpaired electron and 66% of the atoms' spin on one As, it has 1 C at 1.88 Å and 1 N at 1.93 Å. At a charge of +1, it has 2 N at 1.87 to 2.04 Å and 1 C at 1.96 Å.", "The defect's own relaxation in DD-RSH-CAM gained 0.19 eV at +3, 0.19 eV at +2, 0.24 eV at +1, 0.12 eV at 0, 0.14 eV at −1, 0.08 eV at −2 and 0.14 eV at −3.", "At a charge of −1 the defect can capture a hole from the valence-band top, which frees 3.99 eV. The atoms then move, by 9.0 amu^½ Å in mass-weighted distance, and give 1.46 eV to phonons, so the emission peaks at 2.52 eV. Of that relaxation, 0.26 eV is the correction for the cell's size, mostly for the ions' polarisation beyond it. The motion and its forces are only those within the cell. By the forces that set off that motion, the phonons' mean energy is 87 meV. That makes the band 0.84 eV wide at half its height in the cold, and 0.87 eV at 300 K. The two states' parabolas cross 1.1 eV up, which is the classical barrier to capture without light. Any error in DD-RSH-CAM's gap passes into these energies. Stiff modes rule the phonons' mean energy, and far softer ones the atoms' motion, so that Huang–Rhys factor can't be trusted. This hybrid's light, as it's calculated here, wasn't checked against measurement.", "The search stops at a charge of +3, though the defect may have more electrons to lose. So a level may be missing where the Fermi level is low.", "In the study in r²SCAN, the last electron at a charge of −2 and −3 is bound hardly more deeply, if at all, than one that traps itself in the perfect crystal, which gains 1.38 eV with its self-interaction avoided. So it may belong or pass to the host, and those charges may not be stable."]}, "run_times": ["HSE06 single point, with a search for lower states, in our DFT code, 2 runs (84 to 85 atoms): 262 to 412 s each on 8 vCPUs (AMD EPYC, Intel Xeon).", "HSE06 relaxation, with a search for lower states, in our DFT code, 9 runs (84 to 85 atoms): 236 to 1,621 s each on 8 vCPUs (AMD EPYC, Intel Xeon).", "HSE06 band edges of the host in our DFT code (14 atoms): 15 s on 16 vCPUs (AMD EPYC).", "HSE06 relaxation of the host's own cell in our DFT code (14 atoms): 46 s on 8 vCPUs (Intel Xeon).", "HSE06 band edges of the host in our DFT code (14 atoms): 40 s on 8 vCPUs (AMD EPYC).", "DD-RSH-CAM single point, with a search for lower states, in our DFT code, 2 runs (84 to 85 atoms): 283 to 588 s each on 8 vCPUs (AMD EPYC, Intel Xeon).", "DD-RSH-CAM relaxation, with a search for lower states, in our DFT code, 10 runs (84 to 85 atoms): 471 to 3,127 s each on 8 vCPUs (AMD EPYC, Intel Xeon).", "DD-RSH-CAM band edges of the host in our DFT code (14 atoms): 22 s on 16 vCPUs (AMD EPYC).", "DD-RSH-CAM relaxation of the host's own cell in our DFT code (14 atoms): 86 s on 8 vCPUs (AMD EPYC).", "DD-RSH-CAM band edges of the host in our DFT code (14 atoms): 120 s on 8 vCPUs (Intel Xeon).", "HSE06 single point of a reference in our DFT code (2 atoms): 65 s on 8 vCPUs (AMD EPYC).", "r²SCAN single point, with a search for lower states, in our DFT code, 8 runs (84 to 85 atoms): 35 to 230 s each on 8 vCPUs (AMD EPYC, Intel Xeon).", "r²SCAN single point of a reference in our DFT code (2 atoms): 7 s on 8 vCPUs (AMD EPYC).", "G₀W₀ of the host in our DFT code (14 atoms): 20 s on 16 vCPUs (Intel Xeon).", "G₀W₀ of a doped supercell in our DFT code, 4 runs (85 atoms): 127 to 384 s each on 16 vCPUs (Intel Xeon)."]}